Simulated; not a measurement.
{"material": "P4/mmm MnGa(001) on P6₃/mmc Tm(10-10)", "family": "joints between two conductors", "design": {"substrate": "Tm", "film": "MnGa", "fit": 1}, "method": "Our DFT code. r²SCAN+rVV10 with PAW at 480 eV and a dipole correction, on two stoichiometric slabs that meet at one interface, in vacuum. Each slab is about 12 Å thick. The learned potential PET-MAD, with D3, thins the strained film, relaxes each slab's far face, and searches the placings of a few stored endings. It moves a magnetic metal, and some other magnets, only as a whole, and those thin as a usual metal does. For up to three pairs of endings, DFT then relaxes up to 6 Å on each side of the interface, with the rest of the film rigid, and the same atoms of each slab alone. The values are those of the pair with the highest work of separation less the cost of its two cuts, which is the potential's less what the bare slabs gain in DFT. The crystals were relaxed once beforehand in VASP's r²SCAN+rVV10, and PET-MAD ranked their faces.", "check_against_measurements": {"summary": "The works were compared with published values for 30 pairs. The 6 pairs of solid elements, whose values rest on estimated surface energies, were 0.27 J/m² off (root mean square), but the 24 of a metal on a carbide, nitride or boride, mostly measured as liquid drops and then raised by 28% (the median by which the solid metals' calculated surface energies exceed their liquids' measured surface tensions), were 1.3 J/m² too high on average, and their differences hardly beat predicting none (1.15 against 1.26 J/m²). The work functions of 41 faces, nearly all of elements, were 0.31 eV off, and 0.11 eV too low on average. Works between other compounds, and the distance, are unchecked. About a fifth of the library was added after this comparison: most of its magnets, ordered alloys and semimetals, every crystal of over 24 atoms, and those with Pr, Nd or a noble gas.", "properties": {"work of separation": {"bar": "missed, with an error in a change of 1.18 J/m², against a bar of 0.45 and 1.44 for predicting no change", "least_change_taken_as_resolved": "1.45 J/m²"}, "contact potential": {"bar": "missed, with an error in a change of 0.41 eV, against a bar of 0.30 and 0.82 for predicting no change", "least_change_taken_as_resolved": "0.45 eV"}}}, "known_limit": "Where our DFT code holds a lanthanide's 4f shell in the core, it uses pslibrary's PAW files with an added f projector. That projector was set by agreement with VASP, so a repeat in VASP isn't wholly independent.", "no_result": "The electrons did not reach self-consistency.", "run_times": ["structure search with the learned potential PET-MAD and D3 (88 atoms): 158 s on 16 vCPUs (AMD EPYC).", "r²SCAN+rVV10 relaxation of a slab in our DFT code (88 atoms): 13,400 s on 16 vCPUs (Intel Xeon).", "a step, with no result, 2 runs: 10,762 to 18,793 s each on 16 vCPUs (AMD EPYC).", "r²SCAN+rVV10 relaxation of a slab in our DFT code, 3 runs (24 to 64 atoms): 28 to 54 s each on 16 vCPUs (AMD EPYC).", "r²SCAN+rVV10 single point of a slab in our DFT code, 3 runs (24 to 64 atoms): 34 to 48 s each on 16 vCPUs (AMD EPYC)."]}